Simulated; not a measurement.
{"material": "amorphous SiO₂/largely crystalline HfO₂ with an oxide layer of C, at 3.6×10¹⁴ cations/cm²", "family": "thinner and thicker dipole layers between amorphous silica and largely crystalline hafnia", "design": {"dopant": "C", "codopant": null, "share": 50, "cations": 4}, "added_cations_1e14_per_cm2": {"C": 3.63}, "method": "Learned potentials made this structure. NEP89 quenched the two films, and PET-MAD relaxed them, and then, with every mass set to 25 u, melted the middle of the stack at 5000 K, held it at 3200 K for 4.5 ps, cooled it to 1400 K in 9 ps and then to 100 K, and relaxed it. r²SCAN at 500 eV (PAW, Γ point, dipole correction) then relaxed it for up to 12 steps, towards 0.12 eV/Å. Atoms tagged 0 stayed where the potentials put them, and those tagged 2 moved as one body. The undoped stacks' and crystalline oxides' values were calculated beforehand in the DFT code, with the same PAW files. A threshold shift is the vacuum step of a blank, which is the same stack with a layer of HfO₂, less this stack's. In trials with C alone, at eight cations a cell, no chain of bonds joined the silica to the hafnia in 12 of 16 cells. The shift of such a cell is that of two separate faces with the oxide between them, and not of a bonded gate stack. About half of the carbon was free CO₂. The blank's layer has as many cations as this one. What HSE06 adds to the blank is taken from a blank with eight. No cell was tested for whether bonds still join the silica to the hafnia.", "check_against_measurements": "At this dose the method failed its check. With La, Al and Y, mean shifts from the blank were 0.165 V off, where predicting no shift gives 0.166, though the three came out in the measured order. From the stack with no layer, which wasn't the check's zero, they were 0.05 V off. The measured values were interpolated or scaled from other doses, and the other elements and quantities are unchecked at this one. No measured shift was compared for C.", "limits": "There is no silicon channel, gate metal or fixed charge, and the layer was put at the interface by hand. The potentials have no explicit long-range electrostatics. PET-MAD's energies favour large dipoles more than r²SCAN's do, so it probably exaggerates differences between layers. The slab's free faces can set its gap. The melt's height is fixed by an assumed volume for each oxide, which the added thickness mostly repeats.", "note": "This is one small glass. Its step scatters from glass to glass by 0.6 to 1.2 V, depending on the layer, so only the mean of many is a prediction. A state's shares are as the DFT code divides it among the atoms, and another division would give other shares.", "zero_of_the_shifts": "The blank only adds HfO₂ to HfO₂, which should shift nothing, yet its vacuum step lies 0.21 ± 0.05 V from that of the stack with no layer, for an unknown cause. So the zero of these shifts is unsure by about that much, and those from the blank were mostly more negative than the measured ones.", "r2SCAN": {"vacuum_step_hafnia_less_silica_eV": 0.086, "slab_gap_eV": 3.703, "highest_filled_state_shares": {"Si": 0.0, "O": 0.94, "Hf": 0.06, "C": 0.0}, "lowest_empty_state_shares": {"Si": 0.25, "O": 0.7, "Hf": 0.02, "C": 0.03}, "threshold_shift_V": -1.617, "largest_force_left_eV_per_angstrom": 0.54, "dopants": {"C": {"effective_coordination_number": 2.25, "oxygen_bond_angstrom": 1.191, "share_of_its_oxygens_on_Si": 0.0, "share_of_its_oxygens_on_Hf": 0.33}}, "Si_O_Si_bridges": 48, "oxygens_on_one_Si": 0, "O_O_bonds": 0}, "structure_from_the_learned_potentials": {"cell_angstrom": [10.5, 10.5, 28.0], "elements": "Si O O Si O O O O O O O O O O Si O O O O Si O Si O Si O O O Si O O Si O Si Si O O O O O Si O O Si Si Si Si Si O O O O O O Si Si O O O Si Si Si Si O O O O O O Si Si O O O O Hf O O Hf Hf O O Hf O O O O O Hf Hf O O Hf Hf O O Hf O O O O O Hf O O O Hf Hf Hf O O Hf O O O Hf O O O O O O O O Hf O Hf Hf Hf Hf O O O O O O O O Hf Hf Hf Hf O O O O O O O O C O C O C C O", "tags": "100111110011010010000000101011011001100100010100000110010011110011111001221221222221111112221121211121212221121212221122112211212111221212221111111111111111", "positions_angstrom": [[5.4, 5.222, 9.669], [6.033, 1.217, 6.083], [3.886, 8.082, 8.399], [3.242, 4.348, 11.554], [1.326, 1.167, 11.871], [0.281, 6.639, 11.567], [10.31, 0.4, 9.622], [6.774, 4.539, 10.238], [4.447, 2.524, 7.809], [1.002, 2.716, 5.046], [3.421, 2.86, 12.188], [7.609, 2.214, 11.067], [8.086, 0.843, 7.768], [1.316, 7.861, 9.419], [3.244, 1.565, 8.339], [6.092, 9.52, 7.615], [1.618, 4.463, 11.427], [9.304, 9.105, 7.817], [6.905, 5.936, 5.811], [1.547, 9.244, 5.65], [5.449, 5.414, 8.062], [9.769, 4.477, 8.278], [0.288, 3.91, 7.178], [2.596, 6.413, 5.773], [6.521, 0.046, 12.175], [10.462, 9.365, 5.37], [7.932, 10.183, 10.037], [6.982, 0.121, 6.785], [3.892, 5.591, 12.435], [4.057, 4.395, 10.133], [2.14, 1.703, 5.661], [9.293, 4.358, 11.396], [4.246, 7.041, 11.716], [4.805, 9.402, 8.586], [7.857, 9.764, 5.717], [8.858, 3.37, 9.045], [2.774, 7.657, 11.461], [8.753, 5.523, 7.588], [1.642, 5.239, 5.175], [2.899, 1.491, 11.482], [5.622, 3.816, 5.91], [9.032, 7.354, 5.754], [8.516, 5.862, 6.024], [7.808, 0.626, 11.365], [4.952, 2.414, 6.259], [0.135, 0.212, 11.24], [9.152, 8.893, 6.182], [4.192, 6.049, 5.753], [2.104, 0.169, 5.109], [2.278, 7.878, 5.068], [9.487, 4.816, 5.163], [2.862, 1.767, 9.885], [0.614, 9.205, 11.552], [5.515, 5.344, 6.426], [2.284, 7.912, 8.15], [5.238, 9.524, 10.125], [2.138, 6.531, 7.328], [2.01, 1.713, 7.297], [8.965, 10.386, 8.784], [1.24, 7.831, 11.018], [0.198, 5.12, 10.98], [8.108, 3.634, 10.466], [3.814, 0.082, 8.177], [1.738, 9.137, 7.253], [0.193, 5.205, 9.378], [9.274, 0.512, 12.087], [5.197, 6.652, 10.452], [3.857, 0.266, 11.945], [5.149, 9.798, 11.707], [0.465, 4.179, 5.588], [3.65, 2.209, 5.311], [4.982, 8.326, 12.443], [7.33, 10.07, 22.888], [2.082, 3.058, 22.905], [7.505, 8.377, 18.742], [2.082, 10.063, 22.893], [4.526, 6.555, 22.954], [2.303, 8.438, 18.895], [5.955, 3.059, 21.414], [9.77, 3.062, 22.951], [7.33, 3.066, 22.881], [0.71, 10.064, 21.421], [9.771, 6.566, 22.945], [8.837, 9.96, 19.073], [6.187, 8.067, 17.242], [1.071, 8.275, 17.337], [0.983, 3.073, 19.232], [7.711, 4.805, 18.829], [7.773, 1.174, 18.941], [2.082, 6.566, 22.904], [4.526, 3.053, 22.949], [0.712, 3.065, 21.43], [2.33, 4.831, 18.784], [6.317, 4.829, 17.321], [10.095, 4.813, 21.136], [4.958, 3.26, 17.588], [2.118, 8.311, 20.942], [10.418, 2.917, 15.488], [6.367, 10.158, 19.244], [4.908, 2.692, 15.47], [7.366, 8.313, 20.936], [10.199, 6.586, 17.665], [10.093, 8.315, 21.13], [0.955, 6.538, 19.32], [2.121, 4.816, 20.948], [8.624, 8.314, 22.518], [3.374, 1.306, 22.527], [10.175, 9.942, 17.453], [3.444, 10.015, 18.716], [7.368, 4.821, 20.932], [2.452, 1.225, 18.82], [4.525, 10.056, 22.952], [9.008, 8.278, 17.231], [9.771, 10.064, 22.944], [8.621, 1.314, 22.515], [7.365, 1.314, 20.93], [9.045, 4.848, 17.281], [6.197, 6.5, 19.331], [10.094, 1.317, 21.131], [4.838, 1.307, 21.13], [3.028, 1.601, 14.88], [8.056, 7.671, 12.611], [4.844, 4.81, 21.139], [3.374, 8.305, 22.527], [10.492, 10.254, 15.445], [5.13, 6.486, 17.643], [8.622, 4.813, 22.519], [0.958, 1.368, 15.208], [5.956, 10.059, 21.419], [9.044, 1.29, 17.345], [3.964, 7.243, 15.653], [0.938, 10.15, 19.249], [2.118, 1.318, 20.942], [4.842, 8.307, 21.136], [8.765, 3.079, 19.104], [7.332, 6.565, 22.898], [1.008, 4.882, 17.342], [0.712, 6.564, 21.427], [5.961, 6.56, 21.424], [3.377, 4.807, 22.532], [10.184, 3.14, 17.55], [3.476, 6.796, 18.76], [1.223, 1.353, 17.189], [3.785, 4.824, 17.283], [10.072, 6.409, 15.24], [6.246, 2.869, 19.101], [8.721, 6.59, 19.074], [8.41, 5.137, 14.242], [8.21, 7.207, 10.345], [9.235, 5.755, 14.744], [3.91, 1.469, 16.956], [3.94, 1.903, 15.71], [3.505, 3.008, 18.996], [8.135, 7.436, 11.479], [3.846, 8.356, 15.318], [3.702, 9.444, 14.99]]}, "structure_after_r2SCAN": {"cell_angstrom": [10.5, 10.5, 28.0], "elements": "Si O O Si O O O O O O O O O O Si O O O O Si O Si O Si O O O Si O O Si O Si Si O O O O O Si O O Si Si Si Si Si O O O O O O Si Si O O O Si Si Si Si O O O O O O Si Si O O O O Hf O O Hf Hf O O Hf O O O O O Hf Hf O O Hf Hf O O Hf O O O O O Hf O O O Hf Hf Hf O O Hf O O O Hf O O O O O O O O Hf O Hf Hf Hf Hf O O O O O O O O Hf Hf Hf Hf O O O O O O O O C O C O C C O", "tags": "100111110011010010000000101011011001100100010100000110010011110011111001221221222221111112221121211121212221121212221122112211212111221212221111111111111111", "positions_angstrom": [[5.382, 5.207, 9.678], [6.033, 1.217, 6.083], [3.886, 8.082, 8.399], [3.218, 4.346, 11.568], [1.301, 1.213, 11.631], [0.258, 6.636, 11.557], [10.256, 0.417, 9.596], [6.749, 4.479, 10.197], [4.447, 2.524, 7.809], [1.002, 2.716, 5.046], [3.414, 2.858, 12.182], [7.646, 2.164, 11.007], [8.086, 0.843, 7.768], [1.288, 7.864, 9.394], [3.244, 1.565, 8.339], [6.092, 9.52, 7.615], [1.596, 4.452, 11.42], [9.304, 9.105, 7.817], [6.905, 5.936, 5.811], [1.547, 9.244, 5.65], [5.449, 5.414, 8.062], [9.769, 4.477, 8.278], [0.288, 3.91, 7.178], [2.596, 6.413, 5.773], [6.478, 0.051, 12.157], [10.462, 9.365, 5.37], [7.931, 10.128, 10.044], [6.982, 0.121, 6.785], [3.84, 5.599, 12.442], [4.028, 4.409, 10.133], [2.14, 1.703, 5.661], [9.26, 4.349, 11.386], [4.226, 7.033, 11.727], [4.805, 9.402, 8.586], [7.857, 9.764, 5.717], [8.862, 3.358, 9.024], [2.757, 7.637, 11.401], [8.753, 5.523, 7.588], [1.642, 5.239, 5.175], [2.884, 1.507, 11.465], [5.622, 3.816, 5.91], [9.032, 7.354, 5.754], [8.516, 5.862, 6.024], [7.76, 0.592, 11.351], [4.952, 2.414, 6.259], [0.148, 0.209, 11.182], [9.152, 8.893, 6.182], [4.192, 6.049, 5.753], [2.104, 0.169, 5.109], [2.278, 7.878, 5.068], [9.487, 4.816, 5.163], [2.934, 1.813, 9.869], [0.577, 9.2, 11.505], [5.515, 5.344, 6.426], [2.284, 7.912, 8.15], [5.24, 9.524, 10.121], [2.138, 6.531, 7.328], [2.01, 1.713, 7.297], [8.938, 10.37, 8.781], [1.219, 7.816, 10.996], [0.178, 5.109, 10.995], [8.099, 3.613, 10.444], [3.814, 0.082, 8.177], [1.738, 9.137, 7.253], [0.185, 5.194, 9.385], [9.262, 0.448, 12.124], [5.21, 6.63, 10.477], [3.798, 0.246, 11.911], [5.1, 9.785, 11.716], [0.465, 4.179, 5.588], [3.65, 2.209, 5.311], [4.931, 8.328, 12.435], [5.186, 9.05, 22.226], [-0.062, 2.039, 22.244], [5.33, 7.351, 18.062], [-0.062, 9.043, 22.231], [2.381, 5.536, 22.292], [0.152, 7.416, 18.234], [3.81, 2.039, 20.752], [7.625, 2.043, 22.29], [5.185, 2.046, 22.22], [-1.435, 9.044, 20.76], [7.627, 5.546, 22.283], [6.687, 8.926, 18.414], [4.019, 7.015, 16.542], [-1.088, 7.25, 16.672], [-1.171, 2.059, 18.563], [5.56, 3.79, 18.163], [5.619, 0.14, 18.288], [-0.062, 5.546, 22.242], [2.381, 2.034, 22.287], [-1.433, 2.045, 20.769], [0.174, 3.802, 18.126], [4.15, 3.796, 16.666], [7.95, 3.794, 20.474], [2.801, 2.228, 16.966], [-0.026, 7.291, 20.28], [8.218, 1.88, 14.797], [4.219, 9.134, 18.564], [2.836, 1.497, 14.89], [5.222, 7.293, 20.275], [8.042, 5.571, 17.035], [7.949, 7.295, 20.468], [-1.195, 5.516, 18.657], [-0.023, 3.796, 20.287], [6.48, 7.294, 21.857], [1.23, 0.286, 21.865], [8.016, 8.917, 16.8], [1.281, 8.986, 18.072], [5.224, 3.801, 20.271], [0.276, 0.206, 18.166], [2.381, 9.036, 22.29], [6.846, 7.249, 16.558], [7.627, 9.044, 22.283], [6.477, 0.294, 21.854], [5.221, 0.294, 20.268], [6.883, 3.858, 16.592], [4.045, 5.491, 18.657], [7.949, 0.297, 20.47], [2.694, 0.287, 20.468], [0.892, 0.544, 14.299], [7.736, 7.615, 12.298], [2.699, 3.79, 20.477], [1.23, 7.286, 21.866], [8.322, 9.242, 14.785], [2.964, 5.444, 16.988], [6.477, 3.794, 21.857], [-1.214, 0.348, 14.529], [3.811, 9.04, 20.757], [6.886, 0.26, 16.693], [1.669, 6.208, 15.062], [-1.224, 9.128, 18.578], [-0.026, 0.299, 20.28], [2.698, 7.288, 20.474], [6.621, 2.07, 18.422], [5.187, 5.545, 22.236], [-1.151, 3.864, 16.679], [-1.432, 5.544, 20.765], [3.816, 5.54, 20.762], [1.233, 3.787, 21.87], [8.025, 2.126, 16.88], [1.315, 5.773, 18.09], [-0.952, 0.363, 16.543], [1.626, 3.788, 16.615], [8.179, 5.378, 14.479], [4.102, 1.87, 18.462], [6.574, 5.572, 18.432], [6.552, 4.297, 13.211], [8.264, 7.074, 10.106], [7.356, 4.813, 13.869], [1.716, 0.418, 16.386], [1.802, 0.79, 15.142], [1.358, 2.0, 18.362], [7.992, 7.346, 11.202], [1.656, 7.311, 14.672], [1.624, 8.375, 14.232]]}, "run_times": ["melt and quench of 2 cells with the learned potential PET-MAD, 64 runs (156 atoms): 2,138 to 4,787 s each on 4 vCPUs (AMD EPYC, Intel Xeon).", "r²SCAN relaxation, 121 runs (156 atoms): 128 to 679 s each on 16 vCPUs (AMD EPYC, Intel Xeon).", "HSE06 single point, 3 runs (156 atoms): 426 to 552 s each on 16 vCPUs (AMD EPYC)."]}